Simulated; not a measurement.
{"formula": "C8H10Cl2O2Ru", "space_group": "P-1", "property": "Mössbauer parameters", "of": {"nucleus": "99Ru"}, "method": {"name": "r²SCAN+rVV10", "program": "dft", "known_error": "In our tests its isomer shifts missed 11 measured ones by 0.06 mm/s on average, of a range of 1.9."}, "notes": ["The parameters are for atoms at rest. Velocities are for the γ ray of 89.4 keV. The coupling is eQVzz, for the excited level's tabulated quadrupole moment Q of +231 mb (Stone, IAEA, INDC(NDS)-0833, 2021).", "The isomer shift is against Ru metal, from the density at the nucleus by a straight line that is fitted to the measured shifts of 11 sites. Four of those are complex ions, which we calculated in salts of our own choice. We haven't compared this nucleus's calculated couplings with measured ones.", "The remaining notes are on the crystal's structure and ground state.", "In a crystal of molecules, the gap in r²SCAN+rVV10 was typically 35 to 45% narrower than by G₀W₀ in our tests."], "structure": {"cell": {"a": 5.94, "b": 9.633, "c": 9.606, "alpha": 115.67, "beta": 108.65, "gamma": 93.11}, "sites": [["Ru", "2i", 0.1107, 0.2176, 0.1062], ["H", "2i", 0.0072, 0.4931, 0.3592], ["H", "2i", 0.1626, 0.8226, 0.3216], ["H", "2i", 0.1217, 0.5372, 0.1495], ["H", "2i", 0.1845, 0.0928, 0.4307], ["H", "2i", 0.2159, 0.3411, 0.7729], ["H", "2i", 0.2236, 0.1401, 0.7156], ["H", "2i", 0.3859, 0.774, 0.848], ["H", "2i", 0.4395, 0.41, 0.053], ["H", "2i", 0.4543, 0.2334, 0.5976], ["H", "2i", 0.5095, 0.1815, 0.3606], ["C", "2i", 0.1481, 0.442, 0.3197], ["C", "2i", 0.1513, 0.2197, 0.6678], ["C", "2i", 0.217, 0.469, 0.2039], ["C", "2i", 0.2634, 0.3457, 0.3853], ["C", "2i", 0.2554, 0.2088, 0.5413], ["C", "2i", 0.3959, 0.3981, 0.149], ["C", "2i", 0.4345, 0.2664, 0.3246], ["C", "2i", 0.4987, 0.2947, 0.2078], ["O", "2i", 0.1073, 0.8217, 0.4066], ["O", "2i", 0.1832, 0.327, 0.4919], ["Cl", "2i", 0.1468, 0.9814, 0.8835], ["Cl", "2i", 0.2517, 0.7868, 0.1044]], "relaxed_in": "r²SCAN+rVV10", "starting_structure": "a measured one from the Crystallography Open Database"}, "values": {"sites": {"Ru": {"isomer_shift_mm_per_s": -0.67, "quadrupole_coupling_mm_per_s": 0.64, "Vzz_1e21_V_per_m2": 8.24, "asymmetry": 0.56, "Vzz_axis": "at 38° to its shortest bond (to C)"}}}, "ground_state": {"method": "r²SCAN+rVV10", "program": "dft", "energy_above_hull_meV_per_atom": 176, "magnetic_order": "none"}, "notes_on_the_results": {"notes": ["By Löwdin's projections, Ru's d orbitals hold 6.96 electrons, and dxy + dx²−y² − (dxz + dyz)/2 − dz² is +0.42, with z along the axis of Vzz. These counts move charge from anions to cations, so they compare only between sites with like neighbours, and to about 0.03 electron. A positive imbalance makes Vzz more positive, but uneven p orbitals, which aren't counted, often outweigh it."]}, "run_times": {"this_property": ["r²SCAN+rVV10 single point with electric field gradients (46 atoms, 96 k-points): 26 s on 16 vCPUs (AMD EPYC).", "r²SCAN+rVV10 single point (46 atoms, 96 k-points): 33 s on 16 vCPUs (AMD EPYC).", "Together these used 16 vCPU-minutes."]}}